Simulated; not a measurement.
{"formula": "C15H21NO2", "space_group": "P-1", "property": "electric field gradients and quadrupole couplings", "method": {"name": "r²SCAN+rVV10", "program": "dft", "known_error": "In our tests on 74 crystals, 83 quadrupole couplings of various elements lay typically 10% from the measured ones, and within 25% four times in five, though small ones can be far off."}, "notes": ["The gradients are for atoms at rest. Vzz is the tensor's principal value of largest size. A coupling is the size of eQVzz/h, for the isotope's tabulated quadrupole moment Q (Stone, IAEA, INDC(NDS)-0833, 2021). A site's number counts its element's sites in the structure's order.", "Our tests had no ²H, and no ¹⁴N in a molecule. Where water or a CH₃, NH₃ or NH₄ group turns, a measured coupling is an average, and can be far smaller.", "The remaining notes are on the crystal's structure and ground state.", "In a crystal of molecules, the gap in r²SCAN+rVV10 was typically 35 to 45% narrower than by G₀W₀ in our tests."], "caution": "Some of these results are doubtful; see the notes after them.", "structure": {"cell": {"a": 6.003, "b": 10.917, "c": 11.116, "alpha": 118.12, "beta": 101.68, "gamma": 90.8}, "sites": [["C", "2i", 0.0131, 0.1266, 0.2924], ["C", "2i", 0.0507, 0.7266, 0.6819], ["C", "2i", 0.0657, 0.1323, 0.4363], ["C", "2i", 0.0389, 0.3545, 0.0305], ["C", "2i", 0.0945, 0.7102, 0.8133], ["C", "2i", 0.083, 0.338, 0.1494], ["C", "2i", 0.1814, 0.3059, 0.6942], ["C", "2i", 0.1823, 0.6775, 0.053], ["C", "2i", 0.1892, 0.9867, 0.8032], ["C", "2i", 0.2164, 0.0896, 0.2239], ["C", "2i", 0.2507, 0.2501, 0.5534], ["C", "2i", 0.2789, 0.3761, 0.5313], ["C", "2i", 0.3157, 0.7433, 0.8985], ["C", "2i", 0.3592, 0.7269, 0.0174], ["C", "2i", 0.4851, 0.1974, 0.5674], ["H", "2i", -0.0227, 0.6465, 0.3084], ["H", "2i", 0.0944, 0.8568, 0.5295], ["H", "2i", 0.1166, 0.0314, 0.4226], ["H", "2i", 0.1527, 0.219, 0.7146], ["H", "2i", 0.134, 0.0888, 0.8261], ["H", "2i", 0.1714, 0.466, 0.4141], ["H", "2i", 0.2165, 0.6637, 0.1451], ["H", "2i", 0.178, 0.3938, 0.0042], ["H", "2i", 0.1682, 0.0733, 0.1167], ["H", "2i", 0.2476, 0.9879, 0.9035], ["H", "2i", 0.2565, 0.3652, 0.2136], ["H", "2i", 0.3152, 0.3848, 0.78], ["H", "2i", 0.2668, -0.0087, 0.2173], ["H", "2i", 0.3172, 0.6264, 0.6287], ["H", "2i", 0.3339, 0.9728, 0.7546], ["H", "2i", 0.3655, 0.1693, 0.2811], ["H", "2i", 0.4549, 0.7808, 0.8708], ["H", "2i", 0.3826, 0.7153, 0.3594], ["H", "2i", 0.4787, 0.1227, 0.6066], ["H", "2i", 0.4672, 0.8542, 0.5331], ["H", "2i", 0.532, 0.7531, 0.0824], ["O", "2i", 0.2464, 0.7066, 0.6258], ["O", "2i", 0.4234, 0.4784, 0.6176], ["N", "2i", 0.143, 0.3777, 0.4204]], "relaxed_in": "r²SCAN+rVV10", "starting_structure": "a measured one from the Crystallography Open Database"}, "values": {"sites": {"C1": {"Vzz_1e21_V_per_m2": 0.65, "asymmetry": 0.37}, "C2": {"Vzz_1e21_V_per_m2": -3.07, "asymmetry": 0.81}, "C3": {"Vzz_1e21_V_per_m2": -0.82, "asymmetry": 0.39}, "C4": {"Vzz_1e21_V_per_m2": 2.99, "asymmetry": 0.14}, "C5": {"Vzz_1e21_V_per_m2": 2.44, "asymmetry": 0.56}, "C6": {"Vzz_1e21_V_per_m2": 3.02, "asymmetry": 0.11}, "C7": {"Vzz_1e21_V_per_m2": 0.92, "asymmetry": 0.37}, "C8": {"Vzz_1e21_V_per_m2": 3.0, "asymmetry": 0.16}, "C9": {"Vzz_1e21_V_per_m2": 0.65, "asymmetry": 0.34}, "C10": {"Vzz_1e21_V_per_m2": 0.68, "asymmetry": 0.4}, "C11": {"Vzz_1e21_V_per_m2": 0.44, "asymmetry": 0.64}, "C12": {"Vzz_1e21_V_per_m2": 3.97, "asymmetry": 0.54}, "C13": {"Vzz_1e21_V_per_m2": 2.97, "asymmetry": 0.1}, "C14": {"Vzz_1e21_V_per_m2": 2.96, "asymmetry": 0.14}, "C15": {"Vzz_1e21_V_per_m2": 0.96, "asymmetry": 0.25}, "H1": {"Vzz_1e21_V_per_m2": 2.78, "asymmetry": 0.03, "isotope": "2H", "quadrupole_coupling_size_MHz": 0.192, "highest_NQR_line_MHz": 0.146}, "H2": {"Vzz_1e21_V_per_m2": 2.74, "asymmetry": 0.05, "isotope": "2H", "quadrupole_coupling_size_MHz": 0.189, "highest_NQR_line_MHz": 0.144}, "H3": {"Vzz_1e21_V_per_m2": 2.71, "asymmetry": 0.04, "isotope": "2H", "quadrupole_coupling_size_MHz": 0.188, "highest_NQR_line_MHz": 0.142}, "H4": {"Vzz_1e21_V_per_m2": 2.79, "asymmetry": 0.03, "isotope": "2H", "quadrupole_coupling_size_MHz": 0.193, "highest_NQR_line_MHz": 0.146}, "H5": {"Vzz_1e21_V_per_m2": 2.79, "asymmetry": 0.04, "isotope": "2H", "quadrupole_coupling_size_MHz": 0.193, "highest_NQR_line_MHz": 0.146}, "H6": {"Vzz_1e21_V_per_m2": 3.49, "asymmetry": 0.18, "isotope": "2H", "quadrupole_coupling_size_MHz": 0.241, "highest_NQR_line_MHz": 0.192}, "H7": {"Vzz_1e21_V_per_m2": 2.91, "asymmetry": 0.06, "isotope": "2H", "quadrupole_coupling_size_MHz": 0.201, "highest_NQR_line_MHz": 0.154}, "H8": {"Vzz_1e21_V_per_m2": 2.88, "asymmetry": 0.05, "isotope": "2H", "quadrupole_coupling_size_MHz": 0.199, "highest_NQR_line_MHz": 0.152}, "H9": {"Vzz_1e21_V_per_m2": 2.8, "asymmetry": 0.03, "isotope": "2H", "quadrupole_coupling_size_MHz": 0.193, "highest_NQR_line_MHz": 0.147}, "H10": {"Vzz_1e21_V_per_m2": 2.8, "asymmetry": 0.03, "isotope": "2H", "quadrupole_coupling_size_MHz": 0.193, "highest_NQR_line_MHz": 0.146}, "H11": {"Vzz_1e21_V_per_m2": 2.79, "asymmetry": 0.07, "isotope": "2H", "quadrupole_coupling_size_MHz": 0.193, "highest_NQR_line_MHz": 0.148}, "H12": {"Vzz_1e21_V_per_m2": 2.78, "asymmetry": 0.03, "isotope": "2H", "quadrupole_coupling_size_MHz": 0.192, "highest_NQR_line_MHz": 0.145}, "H13": {"Vzz_1e21_V_per_m2": 2.78, "asymmetry": 0.03, "isotope": "2H", "quadrupole_coupling_size_MHz": 0.192, "highest_NQR_line_MHz": 0.146}, "H14": {"Vzz_1e21_V_per_m2": 2.99, "asymmetry": 0.14, "isotope": "2H", "quadrupole_coupling_size_MHz": 0.207, "highest_NQR_line_MHz": 0.162}, "H15": {"Vzz_1e21_V_per_m2": 2.84, "asymmetry": 0.03, "isotope": "2H", "quadrupole_coupling_size_MHz": 0.196, "highest_NQR_line_MHz": 0.149}, "H16": {"Vzz_1e21_V_per_m2": 2.73, "asymmetry": 0.02, "isotope": "2H", "quadrupole_coupling_size_MHz": 0.189, "highest_NQR_line_MHz": 0.143}, "H17": {"Vzz_1e21_V_per_m2": 2.88, "asymmetry": 0.05, "isotope": "2H", "quadrupole_coupling_size_MHz": 0.199, "highest_NQR_line_MHz": 0.152}, "H18": {"Vzz_1e21_V_per_m2": 2.83, "asymmetry": 0.02, "isotope": "2H", "quadrupole_coupling_size_MHz": 0.195, "highest_NQR_line_MHz": 0.147}, "H19": {"Vzz_1e21_V_per_m2": 2.79, "asymmetry": 0.03, "isotope": "2H", "quadrupole_coupling_size_MHz": 0.193, "highest_NQR_line_MHz": 0.146}, "H20": {"Vzz_1e21_V_per_m2": 2.82, "asymmetry": 0.04, "isotope": "2H", "quadrupole_coupling_size_MHz": 0.195, "highest_NQR_line_MHz": 0.148}, "H21": {"Vzz_1e21_V_per_m2": 2.91, "asymmetry": 0.06, "isotope": "2H", "quadrupole_coupling_size_MHz": 0.201, "highest_NQR_line_MHz": 0.154}, "O1": {"Vzz_1e21_V_per_m2": 16.2, "asymmetry": 0.91, "isotope": "17O", "quadrupole_coupling_size_MHz": 10.1, "highest_NQR_line_MHz": 2.7}, "O2": {"Vzz_1e21_V_per_m2": -13.4, "asymmetry": 0.49, "isotope": "17O", "quadrupole_coupling_size_MHz": 8.32, "highest_NQR_line_MHz": 2.39}, "N": {"Vzz_1e21_V_per_m2": -7.72, "asymmetry": 0.09, "Vzz_axis": "at 90° to the line to its nearest atom, an H", "isotope": "14N", "quadrupole_coupling_size_MHz": 3.81, "highest_NQR_line_MHz": 2.95}}}, "ground_state": {"method": "r²SCAN+rVV10", "program": "dft", "energy_above_hull_meV_per_atom": 106, "magnetic_order": "none"}, "notes_on_the_results": {"notes": ["By Löwdin's projections, N's p orbital along the axis of Vzz holds 1.60 electrons, and the two across it 1.24 each on average. These counts move charge from anions to cations, so they compare only between sites with like neighbours, and to about 0.03 electron. In our tests such counts followed large changes of a gradient, but not always those of about 10%.", "Where the asymmetry is near 1, Vzz's sign and axis say little.", "The remaining notes are on the crystal's structure and ground state.", "Its volume ends 8% smaller than in the measured structure from which it began. The calculation leaves out thermal and zero-point expansion."]}, "run_times": {"this_property": ["r²SCAN+rVV10 single point with electric field gradients (78 atoms, 72 k-points): 30 s on 16 vCPUs (AMD EPYC).", "r²SCAN+rVV10 single point (78 atoms, 72 k-points): 67 s on 16 vCPUs (AMD EPYC).", "Together these used 26 vCPU-minutes."]}}